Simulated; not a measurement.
{"formula": "Si3N4", "crystal": "β-Si3N4", "space_group": "P6_3/m", "property": "how much a point defect lowers the lattice thermal conductivity", "of": {"defect": "V on Si's site", "site": "6h (0.1754, 0.406, 0.25)", "charge": 1, "unpaired_electrons": 0, "guest's_distance_from_that_site_in_r²SCAN_Å": 0.06, "masses_amu": {"V": 50.9, "Si": 28.1}, "1e20_per_cm3_as_percent_of_the_atoms": 0.1}, "series": ["Defects on Si's site in β-Si3N4, at a charge of +1, as scatterers of heat", "V on Si's site in β-Si3N4, at each charge, as a scatterer of heat", "V on Si's site in different crystals, at a charge of +1, as a scatterer of heat"], "method": {"programs": "VASP 6.6.1 for the forces, phono3py 4.13 for three-phonon scattering and the Boltzmann equation, FourPhonon 1.3 for four-phonon scattering, and our own scripts for the sum over the three lowest branches, isotope scattering (by Tamura's formula), relaxations, force constants and T-matrix", "steps": ["The defect's spin and starting structure were taken from a separate search of ours in VASP, among several structures. By that search's energies in r²SCAN, set against HSE06's band edges, this is its stable charge for Fermi levels from 0 to 1.61 eV above the valence-band top, in a gap of 5.77 eV.", "It was relaxed in r²SCAN in supercells of 84 and 210 sites, and from r²SCAN's structure in HSE06 and in PBEsol in 84, each at that method's own lattice constants, in a uniform background charge. Its distances and stretching constants are given for the large supercell in r²SCAN, and for the small one in the other two.", "In each of those, force constants were calculated for the guest and its first neighbours, and for any far-moved or spin-bearing atoms and their neighbours, by moves of ±0.02 Å, with symmetry used for equivalent atoms. In r²SCAN's small supercell that was done for the nearest 17 atoms, out to about the second neighbours, and every method takes the outer ones' part from there. HSE06 and PBEsol take the change from the small supercell to the large one from r²SCAN. Further out, to about 9 Å, the change in the force constants comes from the defect's strain and the pure crystal's third-order constants.", "Each phonon's rate of scattering is the T-matrix's, which holds to all orders for one defect in an endless crystal (after Mingo and others, 2010). It's averaged over the defect's orientations, multiplied by the concentration, and added to the phonon's other rates. A rate that is given for a frequency is a weighted mean over the phonons within about 12% of it, each scaled to it as the fourth power (or within about 20% and as the square, for the pure crystal's). So near a sharp resonance it can be far from the rate at that very frequency. Mass and bonds interfere, so their separate parts don't add up to the whole. A resonance here is a frequency at which one scattering channel's phase shift rises through an odd multiple of π/2, where that channel scatters as strongly as it can. It may be sharp or very broad, and is counted only if the shift goes on by at least 0.1π before it falls back. The shifts are found with the crystal's spectrum smoothed over about 0.2% of its highest frequency, so a resonance that needs a sharper feature of that spectrum, such as a flat band's edge, isn't counted. In 200 tests on coarser grids of frequencies and wavevectors, 96% gave the same result within 3%. In the others the lowest resonance moved by up to 60%, or was found on only one grid.", "The pure crystal was relaxed in each method, at 0 K and with no thermal expansion. HSE06's was relaxed in r²SCAN with the hybrid's change in the forces and stress added, as found in a supercell of 84 atoms.", "Its harmonic force constants come from moving each atom by ±0.02 Å, in r²SCAN in a supercell of 210 atoms. HSE06's and PBEsol's are those, plus the method's own difference from r²SCAN in 84 atoms. Each supercell has one k-point, away from Γ, and a cutoff of 420 eV. The dipoles' long-range part has VASP's Born charges in PBEsol, and the electronic permittivity in r²SCAN from our DFT code. It's multiplied by 1.01 in HSE06 and 0.93 in PBEsol, as fitted to their distant force constants.", "Its third- and fourth-order constants were fitted to the forces in small, randomly shaken supercells, in r²SCAN and in PBEsol. HSE06 has no fit of its own. It takes r²SCAN's, with the third order multiplied by 1.01, the ratio of the two methods' cubic forces in one shaken supercell.", "The conductivity is the lattice's alone, with three-phonon, four-phonon and natural isotope scattering, and is a mean over directions unless one is named. Relaxation times were summed over a mesh of 1,701 wavevectors, except in the three lowest branches, which our own script summed over 6,000 distinct ones that crowd towards Γ. There the three- and four-phonon rates are interpolated, with the three-phonon ones near Γ calculated on meshes two and four times as fine. For longer waves than were calculated, both are taken to fall as the square of the frequency. What the full solution of the Boltzmann equation adds to the relaxation times' result was taken from a mesh of 275 wavevectors, and the tunnelling between branches was added."], "known_error": "This method missed our pass mark against measurements at 300 K. For 11 impurities that give few free carriers, r²SCAN's added thermal resistivity is typically off by a factor of 1.6, either way, where the mark was 1.5. The worst three are off by 2.5 to 3, and the conductivity itself typically by 22%. Of 21 pairs of their samples that differ clearly, 15 are in the right order. A twelfth impurity gave no result. It's much worse for dopants that give free carriers. For five in Si, 3C-SiC and GaN, the measured added resistivity is typically four times r²SCAN's, and can be far more, probably because the carriers' own scattering is left out. So these values aren't those of a crystal with that many free carriers. The change in the force constants is cut off beyond the nearest atoms, in every method alike. Against r²SCAN's own forces for a frozen sound wave, on ten dopants, that put the bonds' part of the scattering off by about 10% in the middle of the acoustic band, and by a typical factor of 1.5 (2.7 at worst) at the lowest frequencies tested, either way. Against published calculations of 12 defects, r²SCAN's added resistivity is within 40% for nine. For three shallow dopants it's about two to four times smaller than theirs, which we haven't explained."}, "results": {"r²SCAN": {"mean_conductivity_at_300_K_without_free_carriers_W_per_m_K": {"pure": 208, "1e17 per cm³": 208, "1e18 per cm³": 206, "1e19 per cm³": 190, "1e20 per cm³": 125, "1e21 per cm³": 54.5}, "defects_per_cm3_that_lower_it_by": {"a tenth": 1.2e+19, "half": 1.8e+20}, "with_1e20_defects_per_cm3": {"fall_at_300_K_percent": 40, "added_thermal_resistivity_at_300_K_m_K_per_kW": 3.2, "conductivity_at_300_K_with_part_of_the_scattering_W_per_m_K": {"the change of mass alone": 165, "the change of the bonds alone": 154}, "other_conductivities_W_per_m_K": {"across c, at 300 K": {"pure": 143, "with_defects": 94.1}, "along c, at 300 K": {"pure": 337, "with_defects": 186}, "at 200 K": {"pure": 395, "with_defects": 191}, "at 400 K": {"pure": 137, "with_defects": 93.4}, "at 600 K": {"pure": 80.8, "with_defects": 62.7}, "with boundaries that limit free paths to 20 nm, at 300 K": {"pure": 25.1, "with_defects": 19.8}, "with boundaries that limit free paths to 100 nm, at 300 K": {"pure": 66.8, "with_defects": 41.8}, "with boundaries that limit free paths to 1000 nm, at 300 K": {"pure": 143, "with_defects": 78.2}}, "below_which_half_of_the_heat_is_carried_by_relaxation_times_at_300_K": {"frequency_THz": {"pure": 5.0}, "free_path_nm": {"pure": 260}}, "mean_scattering_rates_of_phonons_at_300_K_per_ns": {"2 THz": {"by_the_defects": 0.43, "by_their_mass_alone": 0.091, "by_their_bonds_alone": 0.29, "in_the_pure_crystal": 5.8}, "3 THz": {"by_the_defects": 4.8, "by_their_mass_alone": 0.68, "by_their_bonds_alone": 2.8, "in_the_pure_crystal": 13}, "4 THz": {"by_the_defects": 9.9, "by_their_mass_alone": 1.9, "by_their_bonds_alone": 4.3, "in_the_pure_crystal": 17}, "6 THz": {"by_the_defects": 92, "by_their_mass_alone": 18, "by_their_bonds_alone": 30, "in_the_pure_crystal": 37}, "8 THz": {"by_the_defects": 94, "by_their_mass_alone": 35, "by_their_bonds_alone": 56, "in_the_pure_crystal": 52}, "12 THz": {"by_the_defects": 76, "by_their_mass_alone": 28, "by_their_bonds_alone": 52, "in_the_pure_crystal": 86}}}, "lowest_resonance": "none up to 14 THz, below which over 90% of the pure crystal's heat is carried", "the_guest's_neighbours": [{"to": "3 N", "distance_Å": 1.8, "stretching_constant_eV_per_Å2": 20.3}, {"to": "1 N", "distance_Å": 1.81, "stretching_constant_eV_per_Å2": 18.8}], "Si's_neighbours_in_the_pure_crystal": [{"to": "4 N", "distance_Å": 1.73, "stretching_constant_eV_per_Å2": 15.8}], "principal_stiffnesses_against_moving_that_atom_alone_eV_per_Å2": {"V": [33.9, 39.7, 46.5], "Si in the pure crystal": [33.6, 36.5, 38.8]}}, "HSE06": {"mean_conductivity_at_300_K_without_free_carriers_W_per_m_K": {"pure": 207, "1e17 per cm³": 207, "1e18 per cm³": 205, "1e19 per cm³": 191, "1e20 per cm³": 128, "1e21 per cm³": 56.0}, "defects_per_cm3_that_lower_it_by": {"a tenth": 1.3e+19, "half": 1.9e+20}, "with_1e20_defects_per_cm3": {"fall_at_300_K_percent": 38, "added_thermal_resistivity_at_300_K_m_K_per_kW": 3.0, "conductivity_at_300_K_with_part_of_the_scattering_W_per_m_K": {"the change of mass alone": 164, "the change of the bonds alone": 159}, "other_conductivities_W_per_m_K": {"across c, at 300 K": {"pure": 143, "with_defects": 95.9}, "along c, at 300 K": {"pure": 336, "with_defects": 191}, "at 200 K": {"pure": 391, "with_defects": 195}, "at 400 K": {"pure": 137, "with_defects": 95.6}, "at 600 K": {"pure": 81.0, "with_defects": 64.0}, "with boundaries that limit free paths to 20 nm, at 300 K": {"pure": 25.3, "with_defects": 20.3}, "with boundaries that limit free paths to 100 nm, at 300 K": {"pure": 67.2, "with_defects": 43.4}, "with boundaries that limit free paths to 1000 nm, at 300 K": {"pure": 143, "with_defects": 81.1}}, "below_which_half_of_the_heat_is_carried_by_relaxation_times_at_300_K": {"frequency_THz": {"pure": 5.0}, "free_path_nm": {"pure": 260}}, "mean_scattering_rates_of_phonons_at_300_K_per_ns": {"2 THz": {"by_the_defects": 0.4, "by_their_mass_alone": 0.091, "by_their_bonds_alone": 0.26, "in_the_pure_crystal": 6.0}, "3 THz": {"by_the_defects": 4.3, "by_their_mass_alone": 0.68, "by_their_bonds_alone": 2.5, "in_the_pure_crystal": 13}, "4 THz": {"by_the_defects": 9.0, "by_their_mass_alone": 1.9, "by_their_bonds_alone": 3.9, "in_the_pure_crystal": 17}, "6 THz": {"by_the_defects": 80, "by_their_mass_alone": 18, "by_their_bonds_alone": 23, "in_the_pure_crystal": 37}, "8 THz": {"by_the_defects": 87, "by_their_mass_alone": 34, "by_their_bonds_alone": 47, "in_the_pure_crystal": 53}, "12 THz": {"by_the_defects": 69, "by_their_mass_alone": 28, "by_their_bonds_alone": 44, "in_the_pure_crystal": 86}}}, "lowest_resonance": "none up to 14 THz, below which over 90% of the pure crystal's heat is carried", "the_guest's_neighbours": [{"to": "3 N", "distance_Å": 1.79, "stretching_constant_eV_per_Å2": 20.6}, {"to": "1 N", "distance_Å": 1.8, "stretching_constant_eV_per_Å2": 19.0}], "Si's_neighbours_in_the_pure_crystal": [{"to": "4 N", "distance_Å": 1.73, "stretching_constant_eV_per_Å2": 16.1}], "principal_stiffnesses_against_moving_that_atom_alone_eV_per_Å2": {"V": [35.4, 41.1, 48.3], "Si in the pure crystal": [33.9, 37.0, 39.3]}}, "PBEsol": {"mean_conductivity_at_300_K_without_free_carriers_W_per_m_K": {"pure": 165, "1e17 per cm³": 165, "1e18 per cm³": 163, "1e19 per cm³": 151, "1e20 per cm³": 101, "1e21 per cm³": 44.1}, "defects_per_cm3_that_lower_it_by": {"a tenth": 1.3e+19, "half": 1.9e+20}, "with_1e20_defects_per_cm3": {"fall_at_300_K_percent": 38, "added_thermal_resistivity_at_300_K_m_K_per_kW": 3.8, "conductivity_at_300_K_with_part_of_the_scattering_W_per_m_K": {"the change of mass alone": 134, "the change of the bonds alone": 123}, "other_conductivities_W_per_m_K": {"across c, at 300 K": {"pure": 113, "with_defects": 75.9}, "along c, at 300 K": {"pure": 267, "with_defects": 152}, "at 200 K": {"pure": 306, "with_defects": 152}, "at 400 K": {"pure": 110, "with_defects": 76.6}, "at 600 K": {"pure": 65.5, "with_defects": 51.6}, "with boundaries that limit free paths to 20 nm, at 300 K": {"pure": 23.3, "with_defects": 18.5}, "with boundaries that limit free paths to 100 nm, at 300 K": {"pure": 59.0, "with_defects": 37.9}, "with boundaries that limit free paths to 1000 nm, at 300 K": {"pure": 118, "with_defects": 67.7}}, "below_which_half_of_the_heat_is_carried_by_relaxation_times_at_300_K": {"frequency_THz": {"pure": 4.9}, "free_path_nm": {"pure": 210}}, "mean_scattering_rates_of_phonons_at_300_K_per_ns": {"2 THz": {"by_the_defects": 0.62, "by_their_mass_alone": 0.11, "by_their_bonds_alone": 0.42, "in_the_pure_crystal": 7.8}, "3 THz": {"by_the_defects": 5.5, "by_their_mass_alone": 0.76, "by_their_bonds_alone": 3.2, "in_the_pure_crystal": 17}, "4 THz": {"by_the_defects": 12, "by_their_mass_alone": 2.1, "by_their_bonds_alone": 5.2, "in_the_pure_crystal": 21}, "6 THz": {"by_the_defects": 98, "by_their_mass_alone": 20, "by_their_bonds_alone": 34, "in_the_pure_crystal": 45}, "8 THz": {"by_the_defects": 85, "by_their_mass_alone": 29, "by_their_bonds_alone": 53, "in_the_pure_crystal": 66}, "12 THz": {"by_the_defects": 69, "by_their_mass_alone": 27, "by_their_bonds_alone": 46, "in_the_pure_crystal": 110}}}, "lowest_resonance": "none up to 13 THz, below which over 90% of the pure crystal's heat is carried", "the_guest's_neighbours": [{"to": "2 N", "distance_Å": 1.8, "stretching_constant_eV_per_Å2": 20.2}, {"to": "2 N", "distance_Å": 1.81, "stretching_constant_eV_per_Å2": 18.6}], "Si's_neighbours_in_the_pure_crystal": [{"to": "4 N", "distance_Å": 1.74, "stretching_constant_eV_per_Å2": 15.6}], "principal_stiffnesses_against_moving_that_atom_alone_eV_per_Å2": {"V": [31.9, 38.1, 44.9], "Si in the pure crystal": [31.8, 35.1, 37.2]}}}, "agreement": "At 300 K, 1e20 of these defects per cm³ lower the mean conductivity by 40% in r²SCAN, 38% in HSE06 and 38% in PBEsol. So the methods roughly agree on the added resistivity, whose largest value is 1.26 times the smallest. Beside that of the Si that it replaces, the guest's mean stiffness is 10% higher in r²SCAN, 13% higher in HSE06 and 10% higher in PBEsol. In every method the changes of mass and of the bonds scatter about equally. None of them has a resonance in the range that was searched.", "structure": {"host": {"cell_in_Å": {"r²SCAN": {"a": 7.605, "c": 2.906}, "HSE06": {"a": 7.598, "c": 2.902}, "PBEsol": {"a": 7.626, "c": 2.911}}, "sites_in_r²SCAN": [["Si", "6h", 0.1754, 0.406, 0.25], ["N", "2c", 0.3333, 0.6667, 0.25], ["N", "6h", 0.3303, 0.299, 0.25]], "starting_structure": "a measured one from the Crystallography Open Database"}, "the_guest's_place_in_r²SCAN_as_fractions_of_the_cell": [0.167, 0.403, 0.25], "nearby_atoms_in_r²SCAN_in_Å_from_the_guest_with_x_along_a_and_y_in_the_plane_of_a_and_b": [["V", 0.0, 0.0, 0.0], ["N", 1.66, -0.7, 0.0], ["N", -0.79, -0.5, 1.54], ["N", -0.79, -0.5, -1.54], ["N", 0.28, 1.79, 0.0], ["Si", 0.06, 0.03, -2.96], ["Si", 0.06, 0.03, 2.96], ["Si", -1.15, 2.81, 0.0], ["N", -2.5, 1.72, 0.0], ["Si", -2.22, -1.53, 1.47], ["Si", -2.22, -1.53, -1.47], ["Si", 1.9, 2.45, 0.0], ["Si", 2.5, -1.15, 1.49], ["Si", 2.5, -1.15, -1.49], ["N", -2.12, -2.45, 0.0]]}, "notes": {"on all the methods": ["These values are for this defect alone, spread at random, with no clusters or precipitates. The higher concentrations may be far more than the crystal can dissolve.", "A charged defect comes with free carriers or with other defects that balance its charge, and their own scattering is left out, as is any heat that carriers conduct. For a shallow dopant, the free carriers can scatter more than the dopant does.", "The charge's pull on the ions is included only within the supercell. In 16 tests in r²SCAN, carrying it on to 11 Å by Coulomb's law typically raised the added resistivity by about 10% (from −4 to +21%), so it's probably a little low here, unless other charges screen that pull. The rates at the lowest frequencies typically rose by half, and at most nearly threefold, while some others fell. In 56 more tests it moved the lowest resonance by over 10% in about a tenth, and at most by a factor of two.", "Spin–orbit coupling is left out.", "In r²SCAN, the added resistivity at 1e20 per cm³ changes by 0.91% without the finest mesh of wavevectors, by relaxation times, and by 6.9% if the second neighbours' own force constants come from the strain alone.", "Our conductivity of pure β-Si3N4 is about twice the measured one in r²SCAN and HSE06, and 1.5 times in PBEsol. Li and others (1999) found 69 W/(m K) across c and 180 along it, in single grains of a ceramic, and Tatsumi, Togo and Tanaka (arXiv:1612.08480), who quote that, calculated nearly the same. We haven't explained the gap, though fresh force constants in PBEsol gave our own value again within 5%. So our conductivities, and the shares by which defects lower them, may be much too high.", "The pure crystal's own force constants and scattering rates were calculated once beforehand, in 600 core-hours, which the runs below leave out.", "VASP prints its BRMIX warning once in a charged cell's first, rough run, since that starts from neutral atoms' density. That one is harmless."]}, "run_times": ["r²SCAN relaxation in VASP (84 atoms): 262 s on 16 vCPUs (AMD EPYC).", "r²SCAN force constants in VASP, 2 runs (84 atoms): 1,544 to 1,612 s each on 16 vCPUs (AMD EPYC).", "the change in the force constants, and the supercell's stability, 4 runs: 1 to 3 s each on 4 vCPUs (AMD EPYC, Intel Xeon).", "r²SCAN relaxation in VASP (210 atoms): 1,261 s on 32 vCPUs (AMD EPYC).", "r²SCAN force constants in VASP, 4 runs (210 atoms): 1,333 to 1,810 s each on 32 vCPUs (AMD EPYC, Intel Xeon).", "the T-matrix, and the Boltzmann equation in phono3py, 3 runs: 154 to 195 s each on 16 vCPUs (AMD EPYC, Intel Xeon).", "the scattering's phase shifts, for any resonances, 3 runs: 55 to 81 s each on 16 vCPUs (AMD EPYC, Intel Xeon).", "HSE06 relaxation in VASP (84 atoms): 457 s on 16 vCPUs (AMD EPYC).", "HSE06 force constants in VASP, 2 runs (84 atoms): 1,730 to 2,354 s each on 16 vCPUs (AMD EPYC).", "PBEsol relaxation in VASP (84 atoms): 126 s on 16 vCPUs (Intel Xeon).", "PBEsol force constants in VASP (84 atoms): 624 s on 16 vCPUs (Intel Xeon)."]}